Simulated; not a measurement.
{"formula": "HfCoAs", "space_group": "Pnma", "property": "orbital make-up of the electronic states", "method": {"name": "r²SCAN, with Löwdin's projections of the states", "program": "our DFT code", "known_error": "In our tests on 61 crystals, our DFT code and VASP agreed within 0.05 eV on a centre and 1 point on a share nine times in ten, but another choice of orbitals often changes a share by 10 to 60% of itself, and typically moves a centre by 0.1 eV, or by 0.3 for an early metal's d and 0.7 for a metal's p."}, "notes": ["Our DFT code projects the states on free atoms' orbitals, made orthogonal by Löwdin's method, and our own script averages over energy, so counts and shares are approximate.", "A shell's centre is the mean energy of the middle 80% of its filled states, over all its element's atoms, and its marks are the means around their 10% and 90% points. Its count includes its share of the bonds, so a formally empty shell has one too.", "Energies are from the Fermi level, and states are counted down to −12 eV, or −17 for Hf 5d, As 4s and As 4p. A shell may have gaps between its marks, so its centre is a mean and needn't be a level. Weight in a distant band can pull a mark far out, and the centre too.", "Densities of states are of both spins, and are converged to about 5%, except beside narrow peaks and in dips. Those at the Fermi level are averaged over about 0.1 eV, so beside a steep edge they take in its tail.", "The rest of the states lies in shells that aren't named, such as most elements' outer s, or in no orbital, as between the atoms. Most metals' empty p shells aren't projected on, so their neighbours' counts and shares take in part of that weight.", "These states are calculated without spin–orbit coupling, which would split Hf 5d.", "The remaining notes are on the crystal's structure and ground state.", "A real form can lie above another if it is made at high pressure or temperature. DFT can also misrank two forms, as r²SCAN puts rutile above anatase, and hcp Co above bcc.", "r²SCAN puts the magnetic metals Cr, Fe and Co too low in energy beside many of their compounds, so one that has been made can seem unstable, most of all where that element is among its competing phases."], "caution": "The crystal's structure or ground state is in some doubt; see the notes after the results.", "structure": {"cell": {"a": 6.431, "b": 3.797, "c": 7.195}, "sites": [["Hf", "4c", 0.0193, 0.25, 0.1875], ["Co", "4c", 0.1377, 0.25, 0.5637], ["As", "4c", 0.2683, 0.25, 0.8849]], "relaxed_in": "r²SCAN", "starting_structure": "a calculated one from the Materials Project"}, "values": {"filled_shells": {"Hf 5d": {"electrons_per_atom": 3.3, "centre_eV": -3.25, "lower_mark_eV": null, "upper_mark_eV": -0.7}, "Co 3d": {"electrons_per_atom": 8.0, "centre_eV": -1.84, "lower_mark_eV": -3.9, "upper_mark_eV": -0.7}, "As 4s": {"electrons_per_atom": 1.4, "centre_eV": -12.89, "lower_mark_eV": -13.7, "upper_mark_eV": -10.2}, "As 4p": {"electrons_per_atom": 3.7, "centre_eV": -5.2, "lower_mark_eV": -7.1, "upper_mark_eV": -2.9}}, "states_at_the_fermi_level_per_eV_per_atom": 0.1, "mean_states_per_eV_per_atom_in_ranges_from_the_fermi_level": {"−1.5 to 0 eV": 0.97, "−0.3 to 0 eV": 0.45, "0 to 0.3 eV": 0.1, "0 to 1.5 eV": 0.48}, "shares_at_the_fermi_level_percent": {"Co 3d": 64, "Hf 5d": 26, "As 4p": 7, "the rest": 3}, "states_at_the_fermi_level_per_eV_per_atom_of_its_element": {"Hf 5d": 0.081, "Co 3d": 0.2, "As 4s": 0.001, "As 4p": 0.021}}, "ground_state": {"method": "r²SCAN", "program": "our DFT code", "energy_above_hull_meV_per_atom": 46, "magnetic_order": "none"}, "notes_on_the_results": {"notes": ["Part of Hf 5d lies far down, among the s bands, which pull its lower mark down to −8.8 eV, so that isn't given as a value.", "Within 1.5 eV of the Fermi level the density of states, per eV and atom and averaged over about 0.1 eV, is highest (2.04) at −1.40 eV. It stays above half of that from −1.58 to −1.02 eV, which reaches beyond those 1.5 eV. Within 1.5 eV of the Fermi level it is lowest (0.074) at +0.05 eV.", "The remaining notes are on the crystal's structure and ground state.", "The crystal lies 46 meV per atom above another structure of this formula, one from Alexandria in space group F-43m.", "The ground state's bands, in r²SCAN, touch or overlap only slightly, and that functional can close a real gap."]}, "run_times": {"this_property": ["Our DFT code, r²SCAN single point with density of states (12 atoms, 160 k-points, 1,530-point k-mesh for the density of states): 36 s on 16 vCPUs (AMD EPYC)."]}}